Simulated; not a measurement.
{"material": "amorphous SiO₂/largely crystalline HfO₂ with an oxide layer of 75% Tb and 25% Mg", "family": "dipole layers between amorphous silica and largely crystalline hafnia", "design": {"dopant": "Tb", "codopant": "Mg", "share": 25}, "added_cations_1e14_per_cm2": {"Mg": 1.81, "Tb": 5.44}, "method": "Learned potentials made this structure. NEP89 quenched the two films, and PET-MAD relaxed them, and then, with every mass set to 25 u, melted the middle of the stack at 5000 K, held it at 3200 K for 4.5 ps, cooled it to 1400 K in 9 ps and then to 100 K, and relaxed it. r²SCAN in our DFT code at 500 eV (PAW, Γ point, dipole correction) then relaxed it for up to 12 steps, towards 0.12 eV/Å. Atoms tagged 0 stayed where the potentials put them, and those tagged 2 moved as one body. The undoped stacks' and crystalline oxides' values were calculated beforehand in our DFT code, with the same PAW files. A threshold shift is the vacuum step of a blank, which is the same stack with a layer of HfO₂, less this stack's. The learned potential is poor for open 4f shells, so it melted Y in place of Tb, and only the DFT relaxation tells the two apart. There Tb is trivalent, with its 4f electrons held in the core, so their levels are left out of the gap.", "check_against_measurements": "This method missed its check: for six elements, differences between mean shifts were 0.32 V off, where 0.25 was allowed and predicting no change gives 0.44. That supports a large change's direction, and not its size. The other quantities are unchecked. No measured shift was compared for Tb.", "limits": "There is no silicon channel, gate metal or fixed charge, and the layer was put at the interface by hand. The potentials have no explicit long-range electrostatics. PET-MAD's energies favour large dipoles more than r²SCAN's do, so it probably exaggerates differences between layers. The slab's free faces can set its gap. The melt's height is fixed by an assumed volume for each oxide, which the added thickness mostly repeats.", "note": "This is one small glass. Its step scatters from glass to glass by 0.6 to 1.2 V, depending on the layer, so only the mean of many is a prediction. A state's shares are as our DFT code divides it among the atoms, and another division would give other shares.", "caution": "Some of these results are doubtful; see the notes after them.", "zero_of_the_shifts": "The blank only adds HfO₂ to HfO₂, which should shift nothing, yet its vacuum step lies 0.26 ± 0.05 V from that of the stack with no layer, for an unknown cause. So the zero of these shifts is unsure by about that much, and those from the blank were mostly more negative than the measured ones.", "threshold_shift_of_all_cells_V": {"mean": -0.389, "standard_error": 0.071, "cells": 128, "mean_from_the_stack_with_no_layer": -0.124}, "r2SCAN": {"vacuum_step_hafnia_less_silica_eV": -1.61, "slab_gap_eV": 3.506, "highest_filled_state_shares": {"O": 0.95, "Si": 0.04, "Hf": 0.0, "Tb": 0.01, "Mg": 0.0}, "lowest_empty_state_shares": {"O": 0.43, "Si": 0.0, "Hf": 0.55, "Tb": 0.01, "Mg": 0.02}, "threshold_shift_V": -0.252, "largest_force_left_eV_per_angstrom": 2.193, "dopants": {"Mg": {"effective_coordination_number": 4.1, "oxygen_bond_angstrom": 2.006, "share_of_its_oxygens_on_Si": 0.43, "share_of_its_oxygens_on_Hf": 0.57}, "Tb": {"effective_coordination_number": 5.02, "oxygen_bond_angstrom": 2.271, "share_of_its_oxygens_on_Si": 0.6, "share_of_its_oxygens_on_Hf": 0.48}}, "Si_O_Si_bridges": 40, "oxygens_on_one_Si": 16, "O_O_bonds": 0}, "structure_from_the_learned_potentials": {"cell_angstrom": [10.5, 10.5, 29.0], "elements": "O O O O Si O Si O O O O O Si O O Si Si Si O Si Si O O O Si O Si O O Si O O O Si O O O O O Si Si O O Si O O O O O Si Si O O O O O O Si Si O Si O O O Si Si O O Si O O Si O Hf Hf O O O O O O O O O O O O Hf O O Hf Hf O O O Hf Hf O O Hf O Hf Hf O Hf Hf Hf Hf O O Hf O Hf O O O O O O O O O O Hf O O O O Hf Hf Hf Hf O O O O Hf O Hf O O Hf O O O Tb O O Tb O O O Mg Mg Tb Tb O Tb O Tb O O O", "tags": "0100111100100001010001101111000100100000111011001000101111110001101011012121122222111221122212221112111211211122221211112111212221121222222121111111111111111111111", "positions_angstrom": [[7.958, 3.794, 7.717], [6.229, 8.495, 10.031], [5.118, 6.359, 5.417], [9.864, 5.05, 6.166], [2.864, 9.771, 9.617], [0.741, 2.942, 9.785], [1.241, 8.619, 14.182], [7.721, 0.637, 10.111], [9.252, 0.925, 7.868], [0.346, 1.408, 5.735], [4.494, 5.823, 10.383], [6.62, 9.999, 7.731], [1.799, 3.466, 8.679], [5.679, 4.941, 7.506], [5.818, 0.955, 5.558], [7.034, 9.514, 13.868], [1.825, 1.175, 6.413], [7.521, 1.117, 11.676], [1.164, 7.209, 6.624], [4.845, 2.131, 6.108], [5.746, 4.946, 5.873], [6.041, 3.866, 9.757], [4.216, 3.488, 11.664], [1.703, 10.051, 6.418], [0.912, 1.455, 10.44], [1.352, 1.339, 16.264], [10.013, 2.828, 12.654], [8.108, 8.289, 14.181], [5.318, 7.782, 7.746], [0.31, 5.913, 7.198], [3.46, 8.271, 6.072], [0.221, 9.598, 14.972], [8.858, 8.914, 8.897], [5.643, 9.071, 8.68], [0.582, 7.568, 10.249], [2.117, 8.838, 8.497], [7.311, 4.863, 5.408], [4.976, 3.59, 5.357], [1.847, 2.175, 7.701], [2.095, 8.552, 6.898], [9.612, 7.532, 9.54], [5.182, 6.045, 14.584], [5.944, 3.636, 13.71], [9.296, 1.217, 6.239], [7.256, 10.334, 15.311], [3.285, 3.74, 9.235], [4.357, 10.012, 8.998], [9.771, 6.56, 8.223], [8.661, 2.257, 11.948], [6.4, 3.652, 8.19], [5.002, 7.804, 6.146], [8.697, 2.614, 5.663], [2.611, 8.983, 11.004], [8.28, 0.032, 5.689], [10.278, 0.347, 10.128], [3.87, 1.924, 13.7], [8.688, 6.863, 10.692], [8.953, 0.042, 9.215], [4.998, 2.64, 12.821], [7.607, 8.822, 17.584], [6.719, 10.214, 6.094], [3.318, 1.574, 5.835], [5.481, 2.404, 7.619], [0.838, 1.898, 12.018], [6.389, 5.189, 13.969], [8.514, 4.124, 6.22], [2.302, 0.766, 9.974], [6.064, 8.851, 5.469], [4.42, 4.254, 10.275], [6.035, 1.67, 11.984], [1.253, 4.799, 7.93], [1.604, 7.773, 11.5], [6.284, 2.291, 21.82], [8.776, 9.297, 19.449], [7.748, 2.289, 23.212], [10.148, 8.966, 17.914], [7.625, 3.986, 19.767], [1.031, 5.792, 21.823], [1.031, 9.296, 21.819], [1.034, 2.295, 21.829], [9.006, 9.305, 21.622], [3.795, 7.545, 23.579], [7.635, 0.529, 19.353], [2.439, 0.832, 19.11], [0.092, 4.349, 16.317], [6.601, 4.037, 23.642], [3.758, 9.306, 21.623], [0.808, 0.347, 17.863], [2.585, 6.749, 12.195], [3.793, 4.043, 23.589], [5.171, 7.54, 22.113], [7.753, 5.788, 23.211], [7.738, 2.696, 17.566], [1.356, 7.544, 23.632], [9.009, 2.292, 21.63], [5.165, 0.542, 22.112], [6.244, 4.039, 18.296], [7.819, 5.175, 14.794], [5.557, 9.038, 13.591], [10.415, 0.545, 22.114], [4.831, 0.505, 20.018], [6.154, 7.503, 18.313], [3.625, 9.378, 19.399], [6.606, 7.54, 23.638], [3.555, 5.752, 19.443], [9.028, 9.028, 15.929], [7.753, 9.293, 23.208], [3.815, 2.21, 19.494], [10.14, 0.431, 19.876], [10.047, 5.945, 18.184], [2.503, 5.792, 23.208], [6.28, 9.291, 21.823], [2.502, 2.293, 23.217], [9.041, 4.044, 23.586], [2.517, 3.898, 19.247], [1.349, 0.542, 23.641], [2.484, 9.567, 13.755], [0.488, 8.089, 12.771], [4.92, 7.537, 19.936], [10.024, 4.427, 12.69], [9.04, 0.541, 23.587], [10.139, 7.594, 20.054], [4.959, 4.074, 19.966], [8.672, 5.808, 19.619], [6.598, 0.542, 23.638], [10.444, 2.373, 18.211], [3.791, 0.545, 23.585], [1.352, 4.046, 23.643], [10.418, 7.545, 22.11], [8.82, 2.204, 19.463], [0.994, 7.549, 18.509], [10.417, 4.041, 22.118], [7.575, 7.556, 19.783], [9.008, 5.794, 21.626], [9.045, 7.546, 23.579], [3.76, 5.79, 21.626], [2.502, 9.296, 23.207], [3.758, 2.297, 21.631], [5.165, 4.038, 22.117], [4.956, 5.766, 18.004], [6.282, 5.788, 21.827], [0.762, 4.245, 18.282], [2.034, 5.929, 17.741], [2.466, 7.488, 19.836], [2.124, 9.178, 17.959], [9.017, 6.389, 13.02], [5.034, 9.217, 17.942], [10.148, 4.14, 19.993], [6.6, 0.466, 17.39], [7.75, 10.362, 12.668], [9.879, 7.118, 15.714], [5.102, 2.356, 17.925], [1.071, 6.018, 15.812], [8.836, 5.644, 16.385], [9.569, 2.362, 16.06], [1.927, 1.145, 14.13], [6.885, 5.907, 12.542], [6.497, 6.465, 10.439], [7.443, 5.768, 17.829], [3.981, 7.589, 13.66], [10.266, 2.162, 14.107], [9.249, 0.421, 16.927], [2.02, 7.395, 14.931]]}, "structure_after_r2SCAN": {"cell_angstrom": [10.5, 10.5, 29.0], "elements": "O O O O Si O Si O O O O O Si O O Si Si Si O Si Si O O O Si O Si O O Si O O O Si O O O O O Si Si O O Si O O O O O Si Si O O O O O O Si Si O Si O O O Si Si O O Si O O Si O Hf Hf O O O O O O O O O O O O Hf O O Hf Hf O O O Hf Hf O O Hf O Hf Hf O Hf Hf Hf Hf O O Hf O Hf O O O O O O O O O O Hf O O O O Hf Hf Hf Hf O O O O Hf O Hf O O Hf O O O Tb O O Tb O O O Mg Mg Tb Tb O Tb O Tb O O O", "tags": "0100111100100001010001101111000100100000111011001000101111110001101011012121122222111221122212221112111211211122221211112111212221121222222121111111111111111111111", "positions_angstrom": [[7.958, 3.794, 7.717], [6.261, 8.52, 10.011], [5.118, 6.359, 5.417], [9.864, 5.05, 6.166], [2.873, 9.747, 9.615], [0.778, 2.916, 9.817], [1.367, 7.685, 14.263], [7.821, 0.564, 10.126], [9.252, 0.925, 7.868], [0.346, 1.408, 5.735], [4.562, 5.382, 11.179], [6.62, 9.999, 7.731], [1.799, 3.466, 8.679], [5.679, 4.941, 7.506], [5.818, 0.955, 5.558], [7.041, 8.742, 13.444], [1.825, 1.175, 6.413], [7.616, 0.745, 11.713], [1.164, 7.209, 6.624], [4.845, 2.131, 6.108], [5.746, 4.946, 5.873], [6.035, 3.82, 9.754], [4.156, 2.752, 11.447], [1.703, 10.051, 6.418], [0.991, 1.395, 10.37], [1.686, 0.311, 16.137], [10.196, 2.24, 12.811], [8.22, 7.622, 13.787], [5.318, 7.782, 7.746], [0.31, 5.913, 7.198], [3.46, 8.271, 6.072], [0.405, 8.498, 15.276], [8.858, 8.914, 8.897], [5.643, 9.071, 8.68], [0.434, 7.773, 10.223], [2.117, 8.838, 8.497], [7.311, 4.863, 5.408], [4.976, 3.59, 5.357], [1.847, 2.175, 7.701], [2.095, 8.552, 6.898], [9.505, 7.498, 9.53], [5.321, 5.526, 14.619], [5.628, 3.124, 13.678], [9.296, 1.217, 6.239], [6.876, 9.354, 14.982], [3.284, 3.82, 9.228], [4.357, 10.012, 8.998], [9.771, 6.56, 8.223], [8.718, 1.878, 12.185], [6.4, 3.652, 8.19], [5.002, 7.804, 6.146], [8.697, 2.614, 5.663], [2.517, 9.026, 11.053], [8.28, 0.032, 5.689], [10.37, 0.289, 10.046], [3.836, 1.161, 13.536], [8.664, 6.685, 10.665], [9.017, 0.012, 9.183], [4.898, 2.03, 12.713], [7.351, 7.631, 17.163], [6.719, 10.214, 6.094], [3.318, 1.574, 5.835], [5.481, 2.404, 7.619], [0.971, 1.612, 11.979], [6.383, 4.557, 13.881], [8.514, 4.124, 6.22], [2.379, 0.767, 9.881], [6.064, 8.851, 5.469], [4.458, 3.936, 10.367], [6.12, 1.187, 12.048], [1.253, 4.799, 7.93], [1.493, 7.748, 11.391], [5.928, 1.079, 21.488], [8.486, 8.108, 19.158], [7.393, 1.077, 22.881], [9.858, 7.844, 17.645], [7.288, 2.787, 19.463], [0.675, 4.58, 21.491], [0.676, 8.084, 21.488], [0.678, 1.083, 21.498], [8.651, 8.093, 21.29], [3.439, 6.333, 23.247], [7.349, -0.685, 18.938], [2.089, -0.434, 18.869], [-0.251, 3.226, 16.056], [6.246, 2.825, 23.31], [3.402, 8.094, 21.292], [0.693, -0.804, 17.347], [2.365, 6.467, 11.652], [3.438, 2.831, 23.258], [4.815, 6.328, 21.781], [7.398, 4.576, 22.88], [7.397, 1.47, 17.276], [1.001, 6.332, 23.3], [8.654, 1.08, 21.299], [4.809, -0.67, 21.78], [5.91, 2.831, 18.009], [7.822, 4.226, 14.586], [5.824, 7.907, 12.738], [10.06, -0.667, 21.783], [4.518, -0.702, 19.677], [5.857, 6.311, 17.942], [3.307, 8.162, 19.088], [6.251, 6.328, 23.306], [3.226, 4.554, 19.101], [8.853, 7.967, 15.714], [7.398, 8.081, 22.877], [3.432, 0.99, 19.168], [9.78, -0.719, 19.615], [9.739, 4.792, 17.898], [2.148, 4.58, 22.877], [5.925, 8.079, 21.491], [2.146, 1.081, 22.885], [8.685, 2.832, 23.254], [2.182, 2.675, 18.965], [0.994, -0.67, 23.309], [2.726, 8.573, 14.021], [0.555, 7.858, 12.797], [4.602, 6.334, 19.578], [10.372, 3.819, 13.064], [8.685, -0.671, 23.255], [9.825, 6.409, 19.724], [4.618, 2.863, 19.645], [8.343, 4.61, 19.3], [6.242, -0.67, 23.306], [10.156, 1.18, 17.819], [3.436, -0.667, 23.254], [0.997, 2.834, 23.312], [10.063, 6.333, 21.778], [8.556, 1.004, 19.125], [0.708, 6.365, 18.16], [10.062, 2.829, 21.786], [7.247, 6.381, 19.423], [8.652, 4.582, 21.294], [8.69, 6.334, 23.247], [3.405, 4.578, 21.294], [2.147, 8.084, 22.875], [3.403, 1.085, 21.299], [4.81, 2.826, 21.785], [4.661, 4.563, 17.687], [5.926, 4.576, 21.495], [0.46, 3.069, 17.957], [1.764, 4.72, 17.486], [2.132, 6.292, 19.53], [1.885, 7.953, 17.605], [9.068, 5.712, 12.998], [4.745, 8.025, 17.617], [9.804, 2.915, 19.643], [6.136, -0.68, 17.096], [7.84, 9.87, 12.543], [9.686, 6.033, 15.288], [4.76, 1.157, 17.613], [0.768, 4.715, 15.126], [8.688, 4.637, 16.224], [9.084, 1.344, 15.718], [1.995, 0.221, 14.007], [6.971, 5.294, 12.51], [6.41, 6.538, 10.769], [7.154, 4.554, 17.52], [3.975, 6.683, 13.263], [10.368, 1.24, 14.058], [9.17, -0.644, 16.424], [1.905, 6.184, 14.542]]}, "notes_on_the_results": {"known_limit": "Where our DFT code holds a lanthanide's 4f shell in the core, it uses pslibrary's PAW files with an added f projector. That projector was set by agreement with VASP, so a repeat in VASP isn't wholly independent. "}, "run_times": ["melt and quench of 2 cells with the learned potential PET-MAD, 64 runs (163 atoms): 2,876 to 5,284 s each on 4 vCPUs (AMD EPYC, Intel Xeon).", "r²SCAN relaxation in our DFT code, 128 runs (163 atoms): 132 to 1,214 s each on 16 vCPUs (AMD EPYC, Intel Xeon).", "HSE06 single point in our DFT code, 4 runs (163 atoms): 536 to 1,090 s each on 16 vCPUs (AMD EPYC, Intel Xeon)."]}